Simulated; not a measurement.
{"formula": "CaZrV2O8", "space_group": "I-4m2", "property": "Raman spectrum", "method": {"name": "harmonic modes at Γ, from force constants, Born charges and Raman tensors by perturbation theory in r²SCAN, with Placzek's formula for a powder's areas at 532 nm and 300 K, off resonance", "program": "The DFT code, with our own scripts for the modes, their symmetries and their areas", "known_error": "In our tests on 40 insulators, half of 110 measured Raman lines were met within 1.4%, and nine in ten within 7%; the line of largest area was the one that is measured strongest in 8 of 10 crystals (whose spectra we took from memory), and no efficiency was set against a measured one."}, "notes": ["Strongest means of largest area. Widths aren't calculated, and a narrow line may stand taller.", "Only a few kinds of bond are examined in naming a mode's motion, so it may also stretch others.", "Stability away from Γ wasn't calculated.", "The remaining notes are on the crystal's structure and ground state.", "In our tests on thirteen oxides of pentavalent V, the gap in r²SCAN was from 13% narrower than the measured one to 30% wider, and more often wider."], "caution": "Some of these results are doubtful; see the notes after them.", "values": {"lines_allowed_by_symmetry": 22, "strongest_line_cm-1": 921, "strongest_line_percent_of_area": 24, "strongest_line_efficiency_1e-9_per_cm_per_sr": 380, "total_efficiency_1e-9_per_cm_per_sr": 1600, "lines": [{"frequency_cm-1": 152, "symmetry": "E", "area_percent_of_strongest": "<1", "kinetic_energy_and_motion": "V 37%, O 33%, Zr 17%; shifts VO₄ groups"}, {"frequency_cm-1": 167, "symmetry": "E", "area_percent_of_strongest": 12, "kinetic_energy_and_motion": "O 77%; turns VO₄ groups"}, {"frequency_cm-1": 179, "symmetry": "B2", "area_percent_of_strongest": 25, "kinetic_energy_and_motion": "Zr 53%, Ca 25%"}, {"frequency_cm-1": 198, "symmetry": "E", "area_percent_of_strongest": 30, "kinetic_energy_and_motion": "O 44%, Zr 30%, V 21%"}, {"frequency_cm-1": 236, "symmetry": "B2", "area_percent_of_strongest": "<1", "kinetic_energy_and_motion": "O 46%, Ca 24%, Zr 16%; stretches Zr–O"}, {"frequency_cm-1": 247, "symmetry": "E", "area_percent_of_strongest": 3, "kinetic_energy_and_motion": "O 76%"}, {"frequency_cm-1": 264, "symmetry": "B1", "area_percent_of_strongest": 24, "kinetic_energy_and_motion": "O 100%; bends VO₄ groups"}, {"frequency_cm-1": 300, "symmetry": "E", "area_percent_of_strongest": 7, "kinetic_energy_and_motion": "Ca 48%, O 39%"}, {"frequency_cm-1": 302, "symmetry": "B2", "area_percent_of_strongest": 1, "kinetic_energy_and_motion": "O 37%, Ca 36%, V 27%; shifts VO₄ groups"}, {"frequency_cm-1": 328, "symmetry": "E", "area_percent_of_strongest": "<1", "kinetic_energy_and_motion": "O 70%, V 18%"}, {"frequency_cm-1": 364, "symmetry": "B1", "area_percent_of_strongest": "<1", "kinetic_energy_and_motion": "O 100%; bends VO₄ groups"}, {"frequency_cm-1": 378, "symmetry": "A1", "area_percent_of_strongest": 75, "kinetic_energy_and_motion": "O 100%; bends VO₄ groups"}, {"frequency_cm-1": 406, "symmetry": "E", "area_percent_of_strongest": 1, "kinetic_energy_and_motion": "O 88%; bends VO₄ groups"}, {"frequency_cm-1": 424, "symmetry": "B2", "area_percent_of_strongest": 19, "kinetic_energy_and_motion": "O 71%, V 24%; bends VO₄ groups"}, {"frequency_cm-1": 473, "symmetry": "A1", "area_percent_of_strongest": 12, "kinetic_energy_and_motion": "O 100%; bends VO₄ groups"}, {"frequency_cm-1": 508, "symmetry": "B2", "area_percent_of_strongest": 6, "kinetic_energy_and_motion": "O 71%, V 26%; bends VO₄ groups"}, {"frequency_cm-1": 770, "symmetry": "E", "area_percent_of_strongest": 34, "kinetic_energy_and_motion": "O 65%, V 35%; stretches V–O antisymmetrically"}, {"frequency_cm-1": 775, "symmetry": "B2", "area_percent_of_strongest": 42, "kinetic_energy_and_motion": "O 61%, V 38%; stretches V–O antisymmetrically"}, {"frequency_cm-1": 854, "symmetry": "E", "area_percent_of_strongest": 19, "kinetic_energy_and_motion": "O 72%, V 27%; stretches V–O antisymmetrically"}, {"frequency_cm-1": 860, "symmetry": "B2", "area_percent_of_strongest": 3, "kinetic_energy_and_motion": "O 68%, V 31%; stretches V–O antisymmetrically"}, {"frequency_cm-1": 897, "symmetry": "A1", "area_percent_of_strongest": 10, "kinetic_energy_and_motion": "O 100%; stretches V–O symmetrically"}, {"frequency_cm-1": 921, "symmetry": "A1", "area_percent_of_strongest": 100, "kinetic_energy_and_motion": "O 100%; stretches V–O symmetrically"}], "optical_modes_by_where_symmetry_allows_them": {"Raman": "4A1 + 2B1", "Raman and infrared": "7B2 + 9E", "neither Raman nor infrared": "2A2"}, "mean_electronic_permittivity": 4.39}, "structure": {"cell": {"a": 7.011, "c": 6.143}, "sites": [["Ca", "2a", 0, 0, 0], ["Zr", "2c", 0, 0.5, 0.25], ["V", "2b", 0, 0, 0.5], ["V", "2d", 0, 0.5, 0.75], ["O", "8i", 0.1964, 0, 0.6649], ["O", "8i", 0.3219, 0, 0.0612]], "relaxed_in": "r²SCAN", "starting_structure": "a calculated one from the Materials Project"}, "ground_state": {"method": "r²SCAN", "program": "dft", "energy_above_hull_meV_per_atom": 0, "magnetic_order": "none"}, "notes_on_the_results": {"notes": ["The line at 378 cm⁻¹ is 75% as strong as the strongest, so the calculation's error could make them change places.", "In the vibration at 921 cm⁻¹, with the largest move of an atom taken as 0.1 Å, the first-order changes of length include +0.07 to +0.10 Å for V–O (1.70 to 1.71 Å long), −0.06 to −0.01 Å for Zr–O (2.19 to 2.28 Å long, and changing most at 2.19) and −0.09 to 0.00 Å for Ca–O (2.29 to 2.48 Å long, and changing most at 2.29).", "For the three strongest lines, the sites with at least 15% of the kinetic energy are: O2 (67%) and O1 (33%) in the A1 line at 921 cm⁻¹; O1 (79%) and O2 (21%) in the A1 line at 378 cm⁻¹; O1 (61%) and V1 (37%) in the B2 line at 775 cm⁻¹. An element's sites are numbered in the structure's order.", "With a least direct gap of only 2.90 eV in r²SCAN, the Raman strengths are rough, and in our test a gap of 1.2 eV gave ZnO the wrong strongest line. They grow fast as a gap narrows, so any error in the gap shows in them, and a laser of 2.33 eV that is near the real gap, or above it, gives other strengths, by resonance.", "Polar modes are given at their transverse frequencies, with only the Raman area that is scattered within about 15 cm⁻¹ of those. Their longitudinal and oblique waves scatter at other frequencies, up to 979 cm⁻¹, and are left out of the lines, the total and the shares."]}, "run_times": {"this_property": ["r²SCAN DFPT Γ-point phonons, permittivity and Born charges with their ground state (12 atoms, 5×5×5 k-mesh, further k-points of its own for the field's response): 1.8 min on 4 vCPUs (Intel Xeon Platinum 8488C).", "r²SCAN DFPT Raman tensors and χ⁽²⁾ with their ground state (12 atoms, 4×4×4 k-mesh, further k-points of its own for the field's response): 19 s on 16 vCPUs (AMD EPYC).", "Together these used 12 vCPU-minutes."]}}